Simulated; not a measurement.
{"material": "amorphous Ga₀.₉Ti₀.₁O₁.₁₃N₀.₂₈ on Ge", "family": "amorphous insulators on silicon, germanium and other cubic channels", "design": {"channel": "Ge", "host": "Ga", "guest": "Ti", "share": 0.1, "nitrogen": 0.2}, "what": "one cell of amorphous Ga₀.₉Ti₀.₁O₁.₁₃N₀.₂₈", "formula": "Ga46Ti5N14O58", "method": "Quenched from the melt with the learned potential PET-MAD, which also gave the vibrations, and relaxed with its cell in r²SCAN (our DFT code). The gap with vibrations is from one snapshot, so its difference from the gap at rest is noisy. A gap is at Γ. It passes over one filled level for every 20 anions, and up to as many empty ones that are spread over fewer than ten atoms. The optical permittivity is from r²SCAN in VASP.", "check_against_measurements": {"summary": "This method failed its check, against internal photoemission from one group on 12 channels and photoemission from seven groups on silicon. Between channels, a change in the insulator's conduction edge over the channel's valence edge was 0.68 eV off (root mean square), where 0.5 was allowed and predicting no change gives 0.70. A change of insulator was 0.69 eV off for electrons, against 0.64, and 0.87 for holes, against 0.92. Without silica, both were about twice as far off as predicting no change. Against internal photoemission, the conduction edges of insulators other than silica lay 0.5 eV too low on silicon, on average, and 0.5 eV too high on germanium. Barriers for holes were 0.7 eV too high on average, and Al₂O₃'s and HfO₂'s on silicon 0.9 to 2.3 eV too high. Nine of the alloy channels weren't compared, SiGe among them. The channel's gap, which the barrier for electrons subtracts, is unchecked, as are the density, the permittivity and the bonds.", "properties": {}}, "caveats": ["By our own rule, a cell is partly crystallised if its cations' strongest Bragg peak is over half a perfect crystal's. Glassy ones have 0.15 to 0.4 of it, and some lie between.", "The hybrid's gaps of these glasses can miss those of real films by about 2 eV either way. Silica's is 9.9 eV against a measured 8.9 (Afanas'ev and Stesmans, 2000)."], "quench_ps": 14.1, "partly_crystallised": false, "density_g_cm3": 4.909, "optical_permittivity_zz": 4.042, "gap_ev": {"r2scan": 2.186, "hse06": 3.147, "dielectric_dependent_pbe0": 3.858, "dielectric_dependent_pbe0_with_vibrations": 3.897}, "cations": {"Ga": {"anions_around": 4.239, "median_bond_angstrom": 1.896}, "Ti": {"anions_around": 5.2, "median_bond_angstrom": 1.907}}, "largest_force_left_ev_angstrom": 0.049, "structure_from_learned_potential": {"lattice_angstrom": [[11.579, 0.0, 0.0], [0.0, 11.579, 0.0], [0.0, 0.0, 11.579]], "sites_fractional": [["O", 0.8619, 0.2334, 0.2543], ["O", 0.3093, 0.3964, 0.9491], ["N", 0.1031, 0.7386, 0.8446], ["O", 0.905, 0.7676, 0.4803], ["Ga", 0.1489, 0.8245, 0.7021], ["O", 0.9143, 0.29, 0.0254], ["Ga", 0.4393, 0.6066, 0.6204], ["O", 0.5101, 0.5146, 0.1723], ["Ga", 0.894, 0.9825, 0.9661], ["O", 0.8929, 0.1051, 0.8421], ["O", 0.4368, 0.0374, 0.1673], ["O", 0.5773, 0.789, 0.8238], ["Ga", 0.3022, 0.1933, 0.1758], ["N", 0.7266, 0.9846, 0.9925], ["Ga", 0.4674, 0.1166, 0.8098], ["N", 0.2718, 0.863, 0.0537], ["Ga", 0.2517, 0.1804, 0.6449], ["Ga", 0.4424, 0.9015, 0.2877], ["Ga", 0.6188, 0.927, 0.8986], ["Ga", 0.9044, 0.1105, 0.4516], ["Ga", 0.9323, 0.7605, 0.8113], ["Ti", 0.6285, 0.301, 0.9063], ["Ga", 0.6691, 0.0423, 0.3287], ["Ga", 0.6702, 0.2572, 0.4571], ["O", 0.424, 0.6327, 0.9856], ["Ga", 0.3305, 0.7965, 0.5184], ["Ga", 0.0855, 0.6916, 0.2288], ["O", 0.3319, 0.6293, 0.4993], ["Ga", 0.6793, 0.5377, 0.4691], ["O", 0.0999, 0.2547, 0.9041], ["N", 0.8392, 0.4993, 0.4919], ["Ga", 0.1938, 0.5561, 0.4618], ["O", 0.6734, 0.5961, 0.8423], ["N", 0.4632, 0.8657, 0.4528], ["Ti", 0.8202, 0.1963, 0.1187], ["O", 0.1827, 0.8234, 0.5527], ["Ga", 0.5745, 0.6698, 0.9505], ["Ga", 0.2996, 0.4152, 0.789], ["O", 0.3006, 0.187, 0.3417], ["O", 0.953, 0.3449, 0.7118], ["O", 0.6763, 0.8825, 0.5372], ["O", 0.2115, 0.3348, 0.6747], ["Ga", 0.9736, 0.0427, 0.7149], ["Ga", 0.165, 0.8592, 0.931], ["N", 0.9735, 0.4372, 0.2624], ["O", 0.1673, 0.5049, 0.792], ["O", 0.0336, 0.0537, 0.3737], ["N", 0.2074, 0.4045, 0.4126], ["O", 0.0838, 0.6408, 0.3783], ["O", 0.4245, 0.4652, 0.6994], ["O", 0.4739, 0.3932, 0.4203], ["Ga", 0.1196, 0.3843, 0.2843], ["Ga", 0.5962, 0.761, 0.4601], ["O", 0.3146, 0.1601, 0.7913], ["O", 0.3902, 0.2468, 0.5735], ["O", 0.0628, 0.8553, 0.2229], ["O", 0.6763, 0.1142, 0.188], ["O", 0.8923, 0.8141, 0.9573], ["N", 0.4637, 0.9668, 0.8959], ["Ga", 0.1621, 0.3591, 0.0086], ["O", 0.5469, 0.4255, 0.9324], ["Ga", 0.3367, 0.7113, 0.0965], ["Ga", 0.1968, 0.9303, 0.1808], ["Ga", 0.6868, 0.8927, 0.1261], ["O", 0.9179, 0.0503, 0.1162], ["Ga", 0.6679, 0.6995, 0.7178], ["Ti", 0.1751, 0.1158, 0.8816], ["Ga", 0.3382, 0.3137, 0.4348], ["O", 0.8236, 0.0067, 0.3549], ["O", 0.8108, 0.5393, 0.0383], ["N", 0.8418, 0.2565, 0.481], ["O", 0.2136, 0.637, 0.1569], ["N", 0.446, 0.2929, 0.1607], ["O", 0.2777, 0.9227, 0.324], ["O", 0.4421, 0.759, 0.208], ["Ti", 0.1989, 0.061, 0.3776], ["O", 0.2795, 0.1225, 0.0074], ["Ga", 0.8338, 0.8666, 0.5739], ["Ga", 0.8559, 0.3705, 0.3517], ["Ga", 0.5296, 0.3906, 0.2739], ["Ga", 0.8303, 0.7123, 0.0772], ["O", 0.8807, 0.0249, 0.5871], ["N", 0.6416, 0.6474, 0.356], ["O", 0.2496, 0.9157, 0.797], ["Ga", 0.9242, 0.2663, 0.8669], ["Ga", 0.376, 0.9917, 0.0264], ["O", 0.5599, 0.2411, 0.7556], ["Ga", 0.9404, 0.4859, 0.1156], ["O", 0.4788, 0.0023, 0.6799], ["N", 0.6599, 0.7296, 0.0803], ["Ga", 0.41, 0.8784, 0.768], ["O", 0.9252, 0.5901, 0.8232], ["O", 0.1932, 0.3196, 0.1566], ["O", 0.6897, 0.2787, 0.0522], ["Ga", 0.5454, 0.9917, 0.5368], ["Ga", 0.0775, 0.5881, 0.89], ["O", 0.5284, 0.1754, 0.9535], ["Ga", 0.5075, 0.3343, 0.6367], ["O", 0.6829, 0.3724, 0.336], ["N", 0.5961, 0.6379, 0.587], ["Ga", 0.7992, 0.5092, 0.8843], ["O", 0.1112, 0.1155, 0.7255], ["O", 0.6539, 0.3737, 0.5764], ["Ti", 0.9337, 0.9564, 0.2448], ["O", 0.0726, 0.5521, 0.5769], ["Ga", 0.5509, 0.1749, 0.1129], ["O", 0.0732, 0.9934, 0.9391], ["O", 0.0629, 0.4826, 0.0067], ["O", 0.6088, 0.9071, 0.2665], ["Ga", 0.9527, 0.6202, 0.4801], ["N", 0.5946, 0.1172, 0.4474], ["O", 0.9611, 0.6504, 0.1422], ["Ga", 0.0839, 0.4295, 0.6751], ["Ga", 0.8364, 0.3713, 0.5988], ["O", 0.8331, 0.8489, 0.1881], ["O", 0.8026, 0.782, 0.7139], ["O", 0.2228, 0.0835, 0.5258], ["Ga", 0.4399, 0.4267, 0.0499], ["O", 0.3829, 0.7509, 0.6777], ["O", 0.1778, 0.0839, 0.2023], ["O", 0.7769, 0.3557, 0.8405], ["O", 0.9972, 0.885, 0.7175], ["Ga", 0.5763, 0.6604, 0.2123]]}, "structure_after_r2scan": {"lattice_angstrom": [[11.494, -0.182, 0.023], [-0.182, 11.35, 0.196], [0.023, 0.196, 11.857]], "sites_fractional": [["O", 0.8642, 0.2381, 0.2427], ["O", 0.3093, 0.3903, 0.9496], ["N", 0.1034, 0.7366, 0.8447], ["O", 0.9029, 0.7759, 0.4853], ["Ga", 0.1499, 0.8289, 0.707], ["O", 0.914, 0.2831, 0.0127], ["Ga", 0.4344, 0.6006, 0.6304], ["O", 0.5215, 0.5159, 0.1699], ["Ga", 0.8949, 0.9832, 0.9629], ["O", 0.8951, 0.1026, 0.8333], ["O", 0.4458, 0.0251, 0.1597], ["O", 0.572, 0.7878, 0.8279], ["Ga", 0.3032, 0.2103, 0.1886], ["N", 0.7283, 0.9914, 0.9902], ["Ga", 0.4633, 0.1201, 0.8144], ["N", 0.2681, 0.8541, 0.0581], ["Ga", 0.2542, 0.178, 0.638], ["Ga", 0.4414, 0.8949, 0.2924], ["Ga", 0.6204, 0.9268, 0.9005], ["Ga", 0.9093, 0.1118, 0.4467], ["Ga", 0.9307, 0.7588, 0.8121], ["Ti", 0.6253, 0.3017, 0.9107], ["Ga", 0.6714, 0.0363, 0.3306], ["Ga", 0.6701, 0.2573, 0.4506], ["O", 0.4184, 0.622, 0.0002], ["Ga", 0.3288, 0.7939, 0.5287], ["Ga", 0.0789, 0.6917, 0.2359], ["O", 0.3296, 0.6261, 0.5106], ["Ga", 0.6767, 0.5396, 0.4767], ["O", 0.1006, 0.2544, 0.9007], ["N", 0.8379, 0.5045, 0.4888], ["Ga", 0.1893, 0.5583, 0.4654], ["O", 0.6742, 0.6013, 0.853], ["N", 0.4598, 0.8651, 0.4567], ["Ti", 0.8213, 0.195, 0.1129], ["O", 0.1815, 0.8224, 0.5612], ["Ga", 0.5728, 0.666, 0.9598], ["Ga", 0.2969, 0.3798, 0.7891], ["O", 0.3016, 0.1952, 0.3473], ["O", 0.9472, 0.3359, 0.7044], ["O", 0.673, 0.8857, 0.542], ["O", 0.2097, 0.334, 0.6531], ["Ga", 0.9755, 0.0449, 0.7101], ["Ga", 0.1656, 0.855, 0.9334], ["N", 0.978, 0.4506, 0.2571], ["O", 0.1666, 0.4827, 0.7933], ["O", 0.0402, 0.0635, 0.3698], ["N", 0.2062, 0.4104, 0.4085], ["O", 0.0814, 0.6501, 0.3854], ["O", 0.4237, 0.4531, 0.7058], ["O", 0.4787, 0.4004, 0.4095], ["Ga", 0.1283, 0.4063, 0.2759], ["Ga", 0.5922, 0.7612, 0.4666], ["O", 0.3196, 0.193, 0.7872], ["O", 0.3962, 0.2468, 0.5683], ["O", 0.0624, 0.8603, 0.2264], ["O", 0.6786, 0.0969, 0.183], ["O", 0.885, 0.8134, 0.9509], ["N", 0.4651, 0.9668, 0.8938], ["Ga", 0.1594, 0.3583, 0.0069], ["O", 0.5493, 0.429, 0.9362], ["Ga", 0.3298, 0.7011, 0.1094], ["Ga", 0.202, 0.9327, 0.1806], ["Ga", 0.6835, 0.9055, 0.1301], ["O", 0.9227, 0.0515, 0.111], ["Ga", 0.6611, 0.699, 0.7242], ["Ti", 0.1719, 0.1142, 0.8795], ["Ga", 0.3397, 0.3248, 0.4365], ["O", 0.8275, 0.0073, 0.3532], ["O", 0.8115, 0.5429, 0.0388], ["N", 0.8447, 0.2583, 0.4694], ["O", 0.2076, 0.6226, 0.179], ["N", 0.4492, 0.2923, 0.1584], ["O", 0.2784, 0.9229, 0.3223], ["O", 0.4361, 0.7518, 0.2159], ["Ti", 0.2032, 0.0608, 0.3799], ["O", 0.2776, 0.1051, 0.9892], ["Ga", 0.8304, 0.8689, 0.5781], ["Ga", 0.8584, 0.3725, 0.34], ["Ga", 0.5355, 0.3884, 0.2682], ["Ga", 0.8246, 0.7181, 0.0757], ["O", 0.8835, 0.0297, 0.5847], ["N", 0.6359, 0.6496, 0.3645], ["O", 0.2521, 0.9197, 0.8005], ["Ga", 0.9176, 0.2653, 0.8586], ["Ga", 0.3789, 0.9847, 0.0243], ["O", 0.5664, 0.2411, 0.7605], ["Ga", 0.946, 0.4999, 0.1123], ["O", 0.4737, 0.007, 0.6788], ["N", 0.6545, 0.7357, 0.0842], ["Ga", 0.4119, 0.8769, 0.7702], ["O", 0.9247, 0.5852, 0.8182], ["O", 0.1941, 0.33, 0.1555], ["O", 0.6871, 0.2754, 0.0546], ["Ga", 0.5405, 0.9927, 0.5383], ["Ga", 0.0805, 0.5793, 0.8763], ["O", 0.5203, 0.1763, 0.9579], ["Ga", 0.5116, 0.3311, 0.641], ["O", 0.6875, 0.3664, 0.3257], ["N", 0.5932, 0.6356, 0.5948], ["Ga", 0.7979, 0.5102, 0.8896], ["O", 0.1199, 0.1114, 0.7222], ["O", 0.6544, 0.3691, 0.569], ["Ti", 0.934, 0.9596, 0.2407], ["O", 0.071, 0.5534, 0.5803], ["Ga", 0.5501, 0.1688, 0.1138], ["O", 0.0692, 0.9873, 0.9364], ["O", 0.0653, 0.4861, 0.0051], ["O", 0.6087, 0.8974, 0.274], ["Ga", 0.9522, 0.6282, 0.4871], ["N", 0.5925, 0.1148, 0.4389], ["O", 0.9637, 0.6647, 0.1344], ["Ga", 0.0838, 0.4234, 0.6722], ["Ga", 0.8412, 0.3694, 0.586], ["O", 0.8299, 0.8522, 0.187], ["O", 0.7995, 0.7824, 0.7163], ["O", 0.2285, 0.0754, 0.5248], ["Ga", 0.438, 0.4367, 0.0477], ["O", 0.3816, 0.7475, 0.6844], ["O", 0.1903, 0.0894, 0.1979], ["O", 0.7741, 0.3567, 0.8444], ["O", 0.9975, 0.8853, 0.717], ["Ga", 0.5767, 0.6638, 0.2207]]}, "run_times": ["r²SCAN and HSE06 on the channel's crystal in our DFT code (8 atoms): 44 s on 16 vCPUs (Intel Xeon).", "melt, quench and vibrations of the glass with PET-MAD, 6 runs (123 atoms): 1,016 to 3,246 s each on 4 vCPUs (AMD EPYC, Intel Xeon).", "r²SCAN relaxation of the glass in our DFT code, 6 runs (123 atoms): 162 to 761 s each on 16 vCPUs (AMD EPYC, Intel Xeon).", "levels of the glass in our DFT code, once with HSE06 and twice with dielectric-dependent PBE0, 6 runs (123 atoms): 412 to 1,396 s each on 16 vCPUs (AMD EPYC, Intel Xeon).", "melt and quench of the insulator on the channel with PET-MAD, 10 runs (254 atoms): 1,051 to 1,537 s each on 16 vCPUs (AMD EPYC).", "r²SCAN relaxation of the stack in our DFT code, 10 runs (254 atoms): 310 to 582 s each on 16 vCPUs (AMD EPYC, Intel Xeon)."]}